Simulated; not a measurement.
{"formula": "AgTeSe3", "space_group": "C2/m", "property": "relaxed structure and formation energy", "method": {"name": "r²SCAN+rVV10", "program": "dft", "known_error": "On layered crystals in our tests, it missed measured formation enthalpies by 0.08 eV per atom and volumes by 1.9% on average. Its competing phases and elements may have used any of our builds. Put on one zero, their energies agreed within 0.13 meV per atom in nine of ten, but about one magnetic run in fifty ended in another state."}, "notes": ["DFT took every step of the relaxation. No distortion of lower symmetry was looked for, except any that an order of spins or orbitals brings, so the crystal may be unstable against one.", "The values with spin–orbit coupling rest on a further run, with no atom moved. All the others leave it out.", "The hull is built from a list of measured and predicted phases of these elements, in the same method. Most of those were relaxed by a learned potential and then loosely by DFT, which in a few left the potential's cell as it was.", "In our tests the cohesive energies of 22 transition metals missed by 0.4 eV per atom on average, and a compound carries its elements' errors in proportion.", "The states at the Fermi level are averaged over about 0.1 eV.", "A label such as Se1 counts that element's sites, in the structure's order.", "The formation energy is relative to fcc Ag, trigonal Te and trigonal Se.", "Our list of phases has no other structure of this formula, so none was compared."], "caution": "Some of these results are doubtful; see the notes after them.", "values": {"formation_energy_eV_per_atom": 0.034, "energy_above_hull_meV_per_atom": 93, "cohesive_energy_eV_per_atom": 2.72, "band_gap_eV": 0.0, "states_at_fermi_level_per_eV_per_atom": 0.25, "unenhanced_sommerfeld_coefficient_mJ_per_K2_per_mol_of_atoms": 0.6, "density_g_per_cm3": 5.52, "volume_Å3_per_atom": 28.41, "magnetic_order": "none", "formation_energy_with_spin_orbit_eV_per_atom": 0.036, "band_gap_with_spin_orbit_eV": 0.0, "states_at_fermi_level_with_spin_orbit_per_eV_per_atom": 0.26, "dimensions_of_bonding": 2, "is_polar": false, "nearest_neighbours_Å": {"Se–Se": 2.36, "Ag–Se": 2.64, "Te–Se": 2.64}, "neighbours": {"Ag": "4 Se (2 at 2.64, 1 at 2.69 and 1 at 2.77 Å) and 1 Ag at 3.00 Å [AgSe₄, with angles of 84, 99, 117 and 125°]", "Te": "4 Se (1 at 2.64, 2 at 2.66 and 1 at 3.06 Å)", "Se1": "2 Te at 2.66 Å and 2 Ag at 2.69 and 2.77 Å", "Se2": "1 Se at 2.36 Å and 1 Te at 2.64 Å (Se–Se–Te 101°)", "Se3": "1 Se at 2.36 Å, 2 Ag at 2.64 Å and 1 Te at 3.06 Å"}, "lowest_mixture_of_other_formulas": [{"formula": "AgSe2", "space_group": "Pa-3", "share_of_atoms": 0.6, "formation_energy_eV_per_atom": -0.088, "structure_is_by_analogy": true}, {"formula": "Te2Se", "space_group": "C2", "share_of_atoms": 0.2, "formation_energy_eV_per_atom": -0.019, "structure_is_from": "our own calculations"}, {"formula": "TeSe2", "space_group": "C2", "share_of_atoms": 0.2, "formation_energy_eV_per_atom": -0.014, "structure_is_from": "the Materials Project"}], "energy_above_that_mixture_meV_per_atom": 93}, "structure": {"cell": {"a": 19.036, "b": 4.69, "c": 6.425, "beta": 82.03}, "sites": [["Ag", "4i", 0.0381, 0, 0.2796], ["Te", "4i", 0.3448, 0, 0.2134], ["Se", "4i", 0.0897, 0, 0.8553], ["Se", "4i", 0.3029, 0, 0.8383], ["Se", "4i", 0.4127, 0, 0.6183]], "relaxed_in": "r²SCAN+rVV10", "before_relaxation": {"source": "a calculated one from the Alexandria database", "space_group": "C2/m", "cell": {"a": 19.878, "b": 4.735, "c": 6.739, "beta": 92.15}, "sites": [["Ag", "4i", 0.0527, 0, 0.1741], ["Te", "4i", 0.348, 0, 0.2328], ["Se", "4i", 0.0856, 0, 0.7828], ["Se", "4i", 0.3039, 0, 0.8597], ["Se", "4i", 0.4055, 0, 0.6858]]}}, "notes_on_the_results": {"notes": ["The crystal's relaxation moved far from the starting structure.", "Through its 4 Se, Ag shares an edge with 1 Ag, and corners with 2 Ag (Ag–Se–Ag 125°) and 6 Te. Through its 4 Se, Te shares corners with 6 Ag and 2 Te (Te–Se–Te 123°).", "The strongest bonds, judged by their lengths, form layers, and the shortest contact between those is Se–Se at 3.57 Å.", "Started from a learned potential's guess instead, DFT relaxes the crystal into another form, which isn't clearly lower.", "No lower state came from starting with parallel spins.", "Its electrons could fill whole bands, but these overlap the next by at least 1.87 eV."]}, "run_times": {"relaxation_and_ground_state": ["The learned potential PET-MAD, first guess at the structure, which DFT may not use (10 atoms): 13 s on 4 vCPUs (AMD EPYC).", "r²SCAN+rVV10 single point, 4 runs (10 atoms): from 16 s (120 k-points, light settings) to 19 s (36 k-points, spin-polarised) on 4 vCPUs, summing to 68 s.", "r²SCAN+rVV10 single point, 4 runs (10 atoms, 120 k-points, spin-polarised, light settings): 8 to 17 s each on 16 vCPUs, summing to 47 s.", "r²SCAN+rVV10 relaxation, 6 runs (10 atoms): from 15 s (48 k-points, 12 steps) to 47 s (360 k-points, 10 steps) on 16 vCPUs (AMD EPYC), summing to 3.0 min.", "r²SCAN+rVV10 single point with band energies (10 atoms, 162 k-points, bands at 236 k-points): 18 s on 16 vCPUs (AMD EPYC).", "r²SCAN+rVV10 single point with density of states (10 atoms, 72 k-points, 576-point k-mesh for the density of states): 14 s on 16 vCPUs (AMD EPYC).", "r²SCAN+rVV10+SOC single point with density of states (10 atoms, 72 k-points, 576-point k-mesh for the density of states): 46 s on 16 vCPUs (AMD EPYC).", "Together these used 86 vCPU-minutes."]}}